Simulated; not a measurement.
{"material": "amorphous LaTaO₄ on GaN", "family": "amorphous insulators on GaN and silicon carbide", "design": {"channel": "GaN", "host": "Ta", "guest": "La", "share": 0.5, "nitrogen": 0}, "what": "one cell of amorphous LaTaO₄", "formula": "La16Ta16O64", "method": "Quenched from the melt with the learned potential PET-MAD, which also gave the vibrations, and relaxed with its cell in r²SCAN (our DFT code). The gap with vibrations is from one snapshot, so its difference from the gap at rest is noisy. A gap is at Γ. It passes over one filled level for every 20 anions, and up to as many empty ones that are spread over fewer than ten atoms. The optical permittivity is from r²SCAN in VASP.", "check_against_measurements": {"summary": "Barriers for holes were compared with 18 photoemission values from three groups, mostly of simple oxides on GaN. A change of insulator within one group's values was 0.63 eV off, against 1.03 eV for predicting no change, but among the metal oxides alone it was hardly better than predicting no change. Barriers for electrons failed the same check (1.6 eV off, no better than no change), and oxynitrides, the interface's own dipole and the other properties are unchecked.", "properties": {"barrier for holes": {"bar": "missed, with an error in a change of 0.63 eV, where 0.5 was allowed and predicting no change gives 1.03", "least_change_taken_as_resolved": "0.65 eV"}}, "failed": {"barrier for electrons": "an error in a change of 1.63 eV, against a bar of 0.50 and 1.60 for predicting no change"}}, "known_limit": "Against 12 measured cases on GaN and SiC, ten of this method's conduction edges were within about 0.8 eV, as often high as low. MgO's was about 3 eV too low, and that of an oxide of Al and Ti 1.5 eV too high. So a change in the barrier for electrons between insulators was no better than predicting none.", "caveats": ["By our own rule, a cell is partly crystallised if its cations' strongest Bragg peak is over half a perfect crystal's. Glassy ones have 0.15 to 0.4 of it, and some lie between.", "The hybrid's gaps of these glasses can miss those of real films by about 2 eV either way. Silica's is 9.9 eV against a measured 8.9 (Afanas'ev and Stesmans, 2000), and MgO's barriers on GaN are 2.3 eV for holes and 0.1 for electrons, against a measured 1.2 and 2.8 (Supardan and colleagues, 2019)."], "quench_ps": 13.8, "partly_crystallised": false, "density_g_cm3": 7.252, "optical_permittivity_zz": 4.152, "gap_ev": {"r2scan": 4.218, "hse06": 5.319, "dielectric_dependent_pbe0": 6.003, "dielectric_dependent_pbe0_with_vibrations": 5.765}, "cations": {"La": {"anions_around": 7.875, "median_bond_angstrom": 2.513}, "Ta": {"anions_around": 6.0, "median_bond_angstrom": 1.987}}, "largest_force_left_ev_angstrom": 0.031, "structure_from_learned_potential": {"lattice_angstrom": [[11.319, 0.0, 0.0], [0.0, 11.319, 0.0], [0.0, 0.0, 11.319]], "sites_fractional": [["La", 0.2836, 0.4887, 0.286], ["O", 0.2891, 0.5117, 0.7824], ["La", 0.9317, 0.7264, 0.863], ["O", 0.7483, 0.7517, 0.4088], ["O", 0.8621, 0.2075, 0.1405], ["O", 0.3276, 0.3123, 0.3924], ["La", 0.1258, 0.8188, 0.309], ["La", 0.4882, 0.6001, 0.7158], ["Ta", 0.403, 0.9922, 0.5765], ["La", 0.9734, 0.3879, 0.4762], ["Ta", 0.9438, 0.5788, 0.1755], ["Ta", 0.7937, 0.3594, 0.1988], ["Ta", 0.9582, 0.0522, 0.4824], ["O", 0.8394, 0.756, 0.6738], ["O", 0.8472, 0.5513, 0.8208], ["O", 0.9484, 0.702, 0.2885], ["O", 0.8829, 0.1774, 0.4096], ["O", 0.8657, 0.9802, 0.0627], ["La", 0.1961, 0.6213, 0.5666], ["O", 0.1471, 0.4804, 0.4279], ["O", 0.2769, 0.6864, 0.3679], ["O", 0.8684, 0.5699, 0.4977], ["O", 0.6631, 0.5183, 0.6258], ["O", 0.1091, 0.5412, 0.1549], ["O", 0.9034, 0.6913, 0.0583], ["O", 0.4561, 0.9173, 0.0589], ["La", 0.6614, 0.5572, 0.4162], ["O", 0.3211, 0.1291, 0.5397], ["O", 0.5255, 0.2779, 0.5639], ["Ta", 0.1577, 0.4075, 0.7811], ["O", 0.0354, 0.2672, 0.812], ["O", 0.9097, 0.9642, 0.3022], ["O", 0.1055, 0.012, 0.4205], ["O", 0.5653, 0.0066, 0.5665], ["O", 0.7687, 0.1303, 0.6231], ["La", 0.6593, 0.1713, 0.4466], ["O", 0.2563, 0.3075, 0.1678], ["O", 0.117, 0.4684, 0.9298], ["O", 0.7153, 0.3499, 0.3498], ["O", 0.3446, 0.8164, 0.9227], ["Ta", 0.3699, 0.3209, 0.55], ["O", 0.2214, 0.7662, 0.1112], ["O", 0.511, 0.6994, 0.4846], ["O", 0.481, 0.6241, 0.2601], ["La", 0.756, 0.8315, 0.2062], ["O", 0.3302, 0.9166, 0.2474], ["O", 0.115, 0.9184, 0.7058], ["La", 0.2698, 0.6057, 0.9806], ["O", 0.3804, 0.4849, 0.554], ["O", 0.9467, 0.4184, 0.2748], ["Ta", 0.8772, 0.2001, 0.7348], ["O", 0.6682, 0.3417, 0.0956], ["O", 0.5077, 0.1668, 0.0646], ["O", 0.6516, 0.7555, 0.0307], ["O", 0.3171, 0.0892, 0.1179], ["O", 0.6257, 0.9637, 0.8953], ["O", 0.6602, 0.0326, 0.1826], ["La", 0.6042, 0.534, 0.0441], ["O", 0.8629, 0.9267, 0.5286], ["O", 0.3175, 0.7427, 0.6856], ["O", 0.0689, 0.1797, 0.216], ["O", 0.1057, 0.9618, 0.1474], ["Ta", 0.3651, 0.2615, 0.0485], ["O", 0.5482, 0.8697, 0.283], ["Ta", 0.8809, 0.7349, 0.5123], ["Ta", 0.5359, 0.8192, 0.9299], ["Ta", 0.2753, 0.9167, 0.0648], ["O", 0.7732, 0.2863, 0.8402], ["La", 0.7117, 0.1323, 0.9963], ["O", 0.3524, 0.8804, 0.4731], ["O", 0.0706, 0.482, 0.6675], ["La", 0.1749, 0.1128, 0.7603], ["O", 0.6107, 0.4657, 0.8449], ["La", 0.0576, 0.3281, 0.0692], ["La", 0.7154, 0.9374, 0.7029], ["O", 0.8463, 0.3508, 0.6406], ["O", 0.4162, 0.421, 0.0488], ["Ta", 0.4944, 0.022, 0.1963], ["O", 0.1335, 0.7158, 0.8508], ["O", 0.3499, 0.9767, 0.7324], ["O", 0.0097, 0.1442, 0.6164], ["O", 0.4722, 0.1149, 0.3305], ["O", 0.8585, 0.0617, 0.8239], ["O", 0.2641, 0.2547, 0.9189], ["Ta", 0.9651, 0.0507, 0.1746], ["O", 0.2517, 0.2982, 0.6759], ["O", 0.047, 0.7539, 0.5006], ["O", 0.7584, 0.5464, 0.2176], ["Ta", 0.7476, 0.4456, 0.7522], ["Ta", 0.2315, 0.8392, 0.7889], ["La", 0.2466, 0.1311, 0.3138], ["O", 0.5719, 0.7857, 0.7679], ["O", 0.4745, 0.6458, 0.9307], ["O", 0.888, 0.4432, 0.0668], ["O", 0.1931, 0.9729, 0.9237], ["Ta", 0.4361, 0.7588, 0.3535]]}, "structure_after_r2scan": {"lattice_angstrom": [[11.181, 0.076, -0.14], [0.076, 11.506, 0.003], [-0.14, 0.003, 10.933]], "sites_fractional": [["La", 0.3026, 0.4855, 0.2907], ["O", 0.2802, 0.5289, 0.7763], ["La", 0.9305, 0.5963, 0.8437], ["O", 0.7511, 0.7479, 0.4096], ["O", 0.8701, 0.2216, 0.138], ["O", 0.3833, 0.3081, 0.3865], ["La", 0.1248, 0.8285, 0.3121], ["La", 0.481, 0.6258, 0.6949], ["Ta", 0.4229, 0.0041, 0.5687], ["La", 0.9717, 0.3688, 0.4693], ["Ta", 0.9623, 0.5809, 0.1665], ["Ta", 0.7936, 0.3749, 0.1853], ["Ta", 0.9608, 0.0349, 0.5041], ["O", 0.8445, 0.7205, 0.6852], ["O", 0.743, 0.5104, 0.8402], ["O", 0.9455, 0.7047, 0.2763], ["O", 0.8833, 0.1409, 0.3868], ["O", 0.8595, 0.9981, 0.1014], ["La", 0.1894, 0.6023, 0.5655], ["O", 0.1578, 0.4467, 0.4333], ["O", 0.2761, 0.6866, 0.3696], ["O", 0.8743, 0.5581, 0.4901], ["O", 0.6443, 0.5168, 0.6069], ["O", 0.1296, 0.5607, 0.1608], ["O", 0.9153, 0.6772, 0.0333], ["O", 0.4498, 0.9326, 0.0541], ["La", 0.6606, 0.5611, 0.4018], ["O", 0.3339, 0.1477, 0.5531], ["O", 0.5569, 0.2887, 0.5917], ["Ta", 0.1723, 0.4086, 0.7902], ["O", 0.031, 0.269, 0.8213], ["O", 0.9276, 0.9419, 0.3272], ["O", 0.115, 0.0158, 0.4405], ["O", 0.5878, 0.0124, 0.5876], ["O", 0.8089, 0.1027, 0.6075], ["La", 0.6707, 0.1635, 0.4417], ["O", 0.2545, 0.3073, 0.1735], ["O", 0.1159, 0.4767, 0.9357], ["O", 0.729, 0.3462, 0.3431], ["O", 0.3321, 0.8286, 0.9162], ["Ta", 0.3965, 0.3263, 0.554], ["O", 0.1958, 0.7938, 0.1006], ["O", 0.5172, 0.7043, 0.4805], ["O", 0.4749, 0.6266, 0.252], ["La", 0.7683, 0.8338, 0.2036], ["O", 0.3314, 0.9097, 0.2496], ["O", 0.1063, 0.9464, 0.6842], ["La", 0.2581, 0.6332, 0.9794], ["O", 0.3902, 0.4887, 0.5382], ["O", 0.9515, 0.4313, 0.2652], ["Ta", 0.8829, 0.2039, 0.7367], ["O", 0.6725, 0.3463, 0.0714], ["O", 0.5098, 0.1737, 0.0822], ["O", 0.6414, 0.7545, 0.0358], ["O", 0.3215, 0.0959, 0.1322], ["O", 0.6335, 0.962, 0.91], ["O", 0.6591, 0.0537, 0.2237], ["La", 0.6026, 0.5353, 0.015], ["O", 0.8815, 0.9008, 0.5526], ["O", 0.2973, 0.7518, 0.6699], ["O", 0.0626, 0.2066, 0.259], ["O", 0.1059, 0.0015, 0.1689], ["Ta", 0.3702, 0.2711, 0.0567], ["O", 0.5532, 0.8629, 0.2687], ["Ta", 0.8845, 0.7197, 0.5177], ["Ta", 0.5304, 0.8271, 0.9297], ["Ta", 0.267, 0.9353, 0.061], ["O", 0.7391, 0.2611, 0.8231], ["La", 0.7134, 0.1341, 0.0026], ["O", 0.3698, 0.885, 0.4747], ["O", 0.057, 0.4757, 0.6844], ["La", 0.1924, 0.1254, 0.7404], ["O", 0.5276, 0.4261, 0.8034], ["La", 0.0594, 0.3127, 0.0664], ["La", 0.7429, 0.9255, 0.7224], ["O", 0.8227, 0.3369, 0.6315], ["O", 0.4183, 0.426, 0.0686], ["Ta", 0.4944, 0.0195, 0.2098], ["O", 0.1171, 0.729, 0.8331], ["O", 0.3524, 0.9768, 0.7202], ["O", 0.0182, 0.1714, 0.6055], ["O", 0.4691, 0.0816, 0.3683], ["O", 0.8637, 0.073, 0.8371], ["O", 0.2651, 0.273, 0.9171], ["Ta", 0.9571, 0.0722, 0.2202], ["O", 0.264, 0.3185, 0.6707], ["O", 0.0515, 0.7398, 0.5018], ["O", 0.751, 0.5442, 0.1959], ["Ta", 0.6738, 0.4028, 0.7304], ["Ta", 0.2125, 0.8498, 0.7733], ["La", 0.2448, 0.1396, 0.3282], ["O", 0.5735, 0.7986, 0.7639], ["O", 0.4653, 0.6568, 0.9171], ["O", 0.9045, 0.4463, 0.0469], ["O", 0.1897, 0.9952, 0.9157], ["Ta", 0.4322, 0.7625, 0.3465]]}, "run_times": ["r²SCAN and HSE06 on the channel's crystal in our DFT code (4 atoms): 11 s on 16 vCPUs (Intel Xeon).", "melt, quench and vibrations of the glass with PET-MAD, 6 runs (96 atoms): 707 to 2,110 s each on 4 vCPUs (AMD EPYC, Intel Xeon).", "r²SCAN relaxation of the glass in our DFT code, 6 runs (96 atoms): 249 to 568 s each on 16 vCPUs (AMD EPYC).", "levels of the glass in our DFT code, once with HSE06 and twice with dielectric-dependent PBE0, 6 runs (96 atoms): 239 to 573 s each on 16 vCPUs (AMD EPYC, Intel Xeon).", "melt and quench of the insulator on the channel with PET-MAD, 10 runs (279 atoms): 656 to 1,798 s each on 16 vCPUs (AMD EPYC, Intel Xeon).", "r²SCAN relaxation of the stack in our DFT code, 10 runs (369 atoms): 472 to 1,297 s each on 16 vCPUs (AMD EPYC, Intel Xeon)."]}